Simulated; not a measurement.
{"formula": "Ba2(O2)F2", "space_group": "C2/m", "property": "effective masses", "method": {"name": "r²SCAN without spin–orbit coupling or phonons, as the bare bands' conductivity masses, averaged over each edge's carriers at 300 K", "program": "The DFT code and BoltzTraP2 26.3.1", "known_error": "We have no test on bands as narrow as its holes', whose masses depend strongly on the functional, and whose real carriers often hop as small polarons, while in our tests the electrons' masses of 12 semiconductors were 8% off HSE06's."}, "notes": ["A carrier's mass is the harmonic mean over directions.", "The distance to the next band is the least at one k-point, among the states within 0.1 eV of the edge.", "Values are capped at 50 mₑ. A heavier mass is only rough, and the interpolation's noise can make it far too light.", "Coordinates of k are in the reciprocal axes of the conventional cell.", "The remaining notes are on the crystal's structure and ground state.", "The gap in r²SCAN is typically 20 to 30% too narrow, by our tests."], "structure": {"cell": {"a": 7.756, "b": 4.047, "c": 6.93, "beta": 96.12}, "sites": [["Ba", "4i", 0.1385, 0, 0.2334], ["O", "4i", 0.425, 0, 0.0571], ["F", "4i", 0.1713, 0, 0.621]], "relaxed_in": "r²SCAN", "starting_structure": "a calculated one from the Open Quantum Materials Database"}, "values": {"electron_mass_mₑ": 0.92, "electron_masses_by_direction_mₑ": {"at 13° from [101]": 0.74, "along b": 0.75, "at 6° from [10−1]": 1.8}, "electron_density_of_states_mass_mₑ": 0.99, "effective_density_of_conduction_states_at_300_K_per_cm3": 2.5e+19, "conduction_bottom_at": "zone-boundary point k = (1, 0, 0)", "distance_to_the_next_conduction_band_eV": 0.81, "hole_mass_mₑ": 3.6, "hole_masses_by_direction_mₑ": {"along a": 1.7, "along b": 4.1, "normal to the ab plane": "over 50"}, "hole_density_of_states_mass_mₑ": 13, "effective_density_of_valence_states_at_300_K_per_cm3": 1.2e+21, "valence_top_at": "zone-boundary point k = (1, 0, 0)", "distance_to_the_next_valence_band_eV": 0.03}, "ground_state": {"method": "r²SCAN", "program": "dft", "energy_above_hull_meV_per_atom": 18, "magnetic_order": "none"}, "notes_on_the_results": {"notes": ["Holes, whose edge lies at the zone-boundary point k = (1, 0, 0): 1.67 mₑ along a, 4.09 along b and 590 normal to the ab plane, with a harmonic mean of 3.56. Their density-of-states mass, with all bands and valleys, is 13.2 mₑ. At the edge's own wavevector, the next band lies 0.04 eV lower. Among the states within 0.1 eV of the edge, that vertical distance falls to about 0.03 eV."]}, "run_times": {"this_property": ["r²SCAN single point with band energies, 5 runs (6 atoms, 96 k-points): from 9 s (bands at 260 k-points) to 19 s (bands at 320 k-points) on 4 vCPUs (AMD EPYC), summing to 69 s.", "BoltzTraP2, band interpolation and Boltzmann transport (6 atoms, 3 bands, 668 irreducible k-points): 11 s on 4 vCPUs (AMD EPYC).", "Together these used 5.3 vCPU-minutes."]}}